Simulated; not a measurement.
{"formula": "C12H15Cl2NO4", "space_group": "P-1", "property": "relaxed structure and formation energy", "method": {"name": "r²SCAN+rVV10", "program": "dft", "known_error": "On molecular and organic crystals with hydrogen in our tests, none with a Hubbard U, it put 14 formation energies 0.1 eV per atom below their measured enthalpies, and made volumes 5% too small, on average. Its competing phases and elements may have used any of our builds. Put on one zero, their energies agreed within 0.13 meV per atom in nine of ten, but about one magnetic run in fifty ended in another state."}, "notes": ["The hull is built from a list of measured and predicted phases of these elements, in the same method. Most of those were relaxed by a learned potential and then loosely by DFT, which in a few left the potential's cell as it was.", "The formation energy leaves out zero-point energy, which matters with so much hydrogen, and in our tests those of compounds rich in N–H bonds lay 0.06 to 0.19 eV per atom below their measured enthalpies.", "The cohesive energy is relative to free atoms, and not to free molecules.", "An organic compound can lie far above the hull and still keep, since its bonds change only over high barriers.", "The groups are judged by their atoms' distances, and leave out bonds to metals.", "A label such as C1 counts that element's sites, in the structure's order.", "The formation energy is relative to graphite, H₂ molecules, O₂ molecules, N₂ molecules and Cl₂ molecules.", "Our list of phases has no other structure of this formula, so none was compared.", "In a crystal of molecules, the gap in r²SCAN+rVV10 was typically 35 to 45% narrower than by G₀W₀ in our tests."], "values": {"formation_energy_eV_per_atom": -0.319, "energy_above_hull_meV_per_atom": 254, "cohesive_energy_eV_per_atom": 4.62, "band_gap_eV": 3.95, "gap_is_direct": true, "least_direct_gap_eV": 3.95, "density_g_per_cm3": 1.62, "volume_Å3_per_atom": 9.31, "magnetic_order": "none", "covalent_groups_of_non_metals_per_formula_unit": {"C8H5Cl2O3": 1, "C4H10NO": 1}, "dimensions_of_bonding": 0, "is_polar": false, "nearest_neighbours_Å": {"H–N": 1.04, "C–H": 1.08, "C–O": 1.25, "C–C": 1.38, "C–Cl": 1.74}, "neighbours": {"C1": "2 O at 1.25 and 1.27 Å (125° apart) and 1 C at 1.53 Å", "C2": "1 O at 1.35 Å and 2 C at 1.39 and 1.40 Å", "C3, C5 and C9": "1 H at 1.08 Å and 2 C at 1.38 to 1.40 Å (C–C–C 117 to 119°)", "C4 and C10": "2 C at 1.38 to 1.39 Å (122 to 123° apart) and 1 Cl at 1.74 Å", "C6, C7 and C8": "2 H at 1.09 to 1.10 Å (107 to 109° apart), 1 O at 1.42 Å and 1 C at 1.51 to 1.53 Å (O–C–C 111 to 114°)", "C11 and C12": "2 H at 1.09 Å (109 to 110° apart), 1 N at 1.49 Å and 1 C at 1.51 Å (N–C–C 109 to 111°)", "H1, H2, H3, H4, H5, H6, H7, H9, H10, H11, H13, H14 and H15": "1 C at 1.08 to 1.10 Å", "H8": "1 N at 1.06 Å, facing 1 O at 1.62 Å (N–H···O 174°)", "H12": "1 N at 1.04 Å, facing 1 O at 1.84 Å (N–H···O 158°)", "O1 and O2": "1 C at 1.25 to 1.27 Å", "O3 and O4": "2 C at 1.35 to 1.42 Å (110 to 120° apart)", "N": "2 H at 1.04 and 1.06 Å (106° apart) and 2 C at 1.49 Å (C–N–C 111°)", "Cl1 and Cl2": "1 C at 1.74 Å"}, "lowest_mixture_of_other_formulas": [{"formula": "(H3O)Cl·3H2O", "space_group": "P2_1", "share_of_atoms": 0.412, "formation_energy_eV_per_atom": -1.045, "structure_is_by_analogy": true}, {"formula": "C", "share_of_atoms": 0.338}, {"formula": "NH4Cl", "space_group": "P-43m", "share_of_atoms": 0.176, "formation_energy_eV_per_atom": -0.706, "structure_is_from": "the Materials Project"}, {"formula": "CH4", "space_group": "I-43m", "share_of_atoms": 0.073, "formation_energy_eV_per_atom": -0.258, "structure_is_from": "the Materials Project"}], "energy_above_that_mixture_meV_per_atom": 254}, "structure": {"cell": {"a": 5.202, "b": 11.025, "c": 11.399, "alpha": 87.21, "beta": 85.03, "gamma": 76.63}, "sites": [["C", "2i", 0.0062, 0.0252, 0.2119], ["C", "2i", 0.0514, 0.762, 0.3395], ["C", "2i", 0.0697, 0.6366, 0.3169], ["C", "2i", 0.1206, 0.4217, 0.6296], ["C", "2i", 0.146, 0.175, 0.5802], ["C", "2i", 0.2197, 0.944, 0.2842], ["C", "2i", 0.2796, 0.4176, 0.0599], ["C", "2i", 0.2886, 0.2739, 0.9159], ["C", "2i", 0.3213, 0.3618, 0.5499], ["C", "2i", 0.3246, 0.2396, 0.5258], ["C", "2i", 0.482, 0.3273, 0.1284], ["C", "2i", 0.5134, 0.8252, 0.0225], ["H", "2i", 0.0779, 0.411, 0.0918], ["H", "2i", 0.0854, 0.2668, 0.9457], ["H", "2i", 0.1652, 0.0782, 0.5613], ["H", "2i", 0.1878, 0.9753, 0.3752], ["H", "2i", 0.2265, 0.5894, 0.2551], ["H", "2i", 0.2988, 0.5126, 0.0715], ["H", "2i", 0.311, 0.8252, 0.0572], ["H", "2i", 0.2895, 0.1783, 0.1466], ["H", "2i", 0.3185, 0.2608, 0.8215], ["H", "2i", 0.3169, 0.6635, 0.8989], ["H", "2i", 0.4152, 0.9567, 0.2508], ["H", "2i", 0.3783, 0.8673, 0.8582], ["H", "2i", 0.4457, 0.3415, 0.2228], ["H", "2i", 0.4689, 0.4074, 0.5075], ["H", "2i", 0.4451, 0.0841, 0.9656], ["O", "2i", 0.0189, 0.1383, 0.1971], ["O", "2i", 0.1679, 0.0213, 0.8249], ["O", "2i", 0.2364, 0.8137, 0.2794], ["O", "2i", 0.3221, 0.3952, 0.937], ["N", "2i", 0.4674, 0.1975, 0.106], ["Cl", "2i", 0.1139, 0.5743, 0.664], ["Cl", "2i", 0.4353, 0.8351, 0.5791]], "relaxed_in": "r²SCAN+rVV10", "before_relaxation": {"source": "a measured one from the Crystallography Open Database", "space_group": "P-1", "cell": {"a": 5.173, "b": 11.375, "c": 11.781, "alpha": 86.9, "beta": 85.11, "gamma": 77.94}, "sites": [["C", "2i", 0.003, 0.0221, 0.2089], ["C", "2i", 0.0356, 0.768, 0.3357], ["C", "2i", 0.0479, 0.6482, 0.3139], ["C", "2i", 0.1359, 0.4103, 0.6297], ["C", "2i", 0.153, 0.173, 0.585], ["C", "2i", 0.2129, 0.9444, 0.279], ["C", "2i", 0.2754, 0.409, 0.0686], ["C", "2i", 0.3059, 0.2719, 0.9277], ["C", "2i", 0.327, 0.3546, 0.5501], ["C", "2i", 0.3281, 0.2372, 0.529], ["C", "2i", 0.4761, 0.3273, 0.1354], ["C", "2i", 0.493, 0.8186, 0.0135], ["H", "2i", 0.0966, 0.3951, 0.0941], ["H", "2i", 0.1262, 0.2595, 0.9537], ["H", "2i", 0.1618, 0.0911, 0.5694], ["H", "2i", 0.1779, 0.9679, 0.3594], ["H", "2i", 0.1809, 0.6072, 0.261], ["H", "2i", 0.2788, 0.4936, 0.083], ["H", "2i", 0.3128, 0.8118, 0.0448], ["H", "2i", 0.332, 0.184, 0.144], ["H", "2i", 0.3326, 0.2606, 0.8445], ["H", "2i", 0.3464, 0.6545, 0.8851], ["H", "2i", 0.3886, 0.9607, 0.2513], ["H", "2i", 0.393, 0.852, 0.859], ["H", "2i", 0.4321, 0.3401, 0.2179], ["H", "2i", 0.4526, 0.3958, 0.5116], ["H", "2i", 0.4827, 0.0994, 0.9729], ["O", "2i", 0.0229, 0.1301, 0.1935], ["O", "2i", 0.1724, 0.0221, 0.825], ["O", "2i", 0.2226, 0.8189, 0.2746], ["O", "2i", 0.3249, 0.3899, 0.9503], ["N", "2i", 0.4795, 0.201, 0.111], ["Cl", "2i", 0.1284, 0.5593, 0.6604], ["Cl", "2i", 0.4372, 0.8343, 0.574]]}}, "measured": ["Measured at 200 K: a = 5.173 Å, b = 11.375 Å, c = 11.781 Å, α = 86.90°, β = 85.11° and γ = 77.94° (Smith and Lynch, Acta Crystallographica E, 2015; COD 2241254). The relaxed volume is 6.2% smaller. In the measured cell, the relaxed fractional coordinates put every atom but H within 0.19 Å of its measured place, and every H within 0.31 Å. A measured place of H is often rough, above all where it was found with X-rays, which hardly see H and put it too near the atom that it is bonded to."], "notes_on_the_results": {"notes": ["DFT reaches this structure both by itself and after a learned potential has taken the relaxation's first steps. No distortion of lower symmetry was looked for, except any that an order of spins or orbitals brings, so the crystal may be unstable against one.", "Its volume ends 6% smaller than in the measured structure from which it began. The calculation leaves out thermal and zero-point expansion.", "The strongest bonds, judged by their lengths, form separate C₈H₅O₃Cl₂ and C₄H₁₀ON groups, and the shortest contact between those is H–O at 1.62 Å. Between atoms other than H it is O–N at 2.68 Å.", "No moments survive from a start with parallel spins.", "The band gap is direct, at a point near k = (0.11, 0.5, −0.19). The valence bands are as high at the zone-boundary point k = (0, 0.5, 0), to within 0.01 eV. The conduction bands are as low at the zone-boundary point k = (0, 0.5, 0.5), to within 0.01 eV. Here k is in the reciprocal axes of the conventional cell."]}, "run_times": {"relaxation_and_ground_state": ["The learned potential PET-MAD, first guess at the structure, which DFT may not use (68 atoms): 99 s on 4 vCPUs (AMD EPYC).", "r²SCAN+rVV10 single point, 2 runs (68 atoms, 16 k-points, spin-polarised): 10 to 23 s each on 16 vCPUs.", "r²SCAN+rVV10 relaxation, 5 runs (68 atoms): from 9 s (16 k-points, 2 steps) to 35 s (16 k-points, 14 steps) on 16 vCPUs (AMD EPYC), summing to 1.9 min.", "r²SCAN+rVV10 single point with band energies, 3 runs (68 atoms, 16 k-points): from 10 s (bands at 30 k-points) to 19 s (bands at 81 k-points) on 16 vCPUs (AMD EPYC), summing to 47 s.", "Together these used 59 vCPU-minutes."]}}